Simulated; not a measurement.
{"formula": "Zr6PTe2", "space_group": "P-62m", "property": "optical response and colour of a metal", "method": {"name": "r²SCAN", "program": "dft", "known_error": "In our tests on 21 metals, its reflectance near 633 nm missed the measured one by 4 percentage points in the median, but by 19 to 28 in copper, TiN and AuAl₂, and in an earlier test by 38 in VN."}, "notes": ["The spectrum is that of independent particles, without local fields or spin–orbit coupling. The free electrons' damping isn't calculated, but taken as 0.1 eV. The transitions between bands are smeared by 0.1 eV, and their lifetimes, which would smooth peaks and dips, are left out.", "A reflectance is a flat surface's at normal incidence, and the colour is that of its mirror reflection in daylight. They and ε are means over polarisations. The film is free-standing and has that mean ε, and the sunlight is AM1.5G. The sphere is far smaller than the wavelength, and a value for a range is a mean over photon energy. The dip is the lowest clear local minimum from 390 to 750 nm, and its place is only rough.", "The lowest plasmon is taken as the first energy at which ε₁ rises through zero with an ε₂ under 2, or under 5 if that zero is sharp. The strongest peak of energy loss can lie far higher. Over 8 eV ε₁ often grazes zero, so the plasmon can be many eV wide, and another zero could have counted. Its energy hasn't been tested against measurement."], "values": {"unscreened_plasma_energy_of_free_electrons_eV": 1.97, "least_unscreened_plasma_energy_over_polarisations_eV": 1.72, "polarisation_of_plasmon_and_onset": "along c", "lowest_plasmon_eV": 18.09, "interband_onset_eV": null, "reflectance_percent": {"450 nm": 46, "550 nm": 60, "633 nm": 61, "650 nm": 60}, "permittivity_at_633_nm": {"ε1": -0.52, "ε2": 32}, "dip_in_reflectance": {"wavelength_nm": 430, "reflectance_percent": 44}, "interband_ε2": {"0.5 eV": 65, "0.75 eV": 34, "1 eV": 26, "1.25 eV": 28, "1.5 eV": 34, "2 eV": 30, "3 eV": 14, "5 eV": 9.9}, "plasmonic_quality_−ε1/ε2_at_633_nm": 0.02, "colour_CIELAB": {"L*": 82, "a*": -3, "b*": 11, "C*": 12}, "sunlight_absorbed_by_an_opaque_piece_percent": 43, "daylight_through_a_10_nm_film_percent": 19, "width_of_hyperbolic_range_eV": 0.0, "absorption_of_a_small_sphere_in_water_um2_per_um3": {"400 to 700 nm": 15, "700 to 1350 nm": 4.0}, "mean_interband_ε2_from_800_to_2500_nm": 33}, "structure": {"cell": {"a": 7.654, "c": 3.759}, "sites": [["Zr", "3f", 0.3811, 0, 0], ["Zr", "3g", 0.7558, 0, 0.5], ["P", "1a", 0, 0, 0], ["Te", "2d", "1/3", "2/3", 0.5]], "relaxed_in": "r²SCAN", "starting_structure": "a calculated one from the Alexandria database"}, "ground_state": {"method": "r²SCAN", "program": "dft", "energy_above_hull_meV_per_atom": 59, "magnetic_order": "none"}, "notes_on_the_results": {"notes": ["The free electrons' plasma energy is 1.97 eV (1.7 across c and 2.4 along c). The plasmon is given for light polarised along c, where the crystal conducts best. That polarisation's ε₁ first rises through zero at 0.81 eV, but with an ε₂ of 21 that is too damped to count as a plasmon. The lowest zero that is sharp, or has little loss, is the plasmon at 18.09 eV.", "Up to 8 eV, the mean ε₂ of the transitions between bands has local peaks of 34 at 1.5 eV and 9.4 at 6.3 eV. For light polarised along c, the ε₂ of the transitions between bands is already over 1 at 0.3 eV, the lowest energy that is looked at, so no onset is given. A clear window, in which it stays under 1 just above the plasmon, is looked for only where the plasmon lies under 5 eV.", "At 633 nm, depending on the polarisation, it reflects 62% across c and 58% along c, a contrast of 4 points.", "Between 0.5 and 5 eV, a small sphere of it in water absorbs with its most prominent peak at 4.04 eV, where its cross-section for each volume is 44 μm² per μm³ and ε is −0.38 + 8.4i for the polarisation that absorbs most. The sphere's plasmon needs ε₁ near −3.5 and a small ε₂.", "From 4.48 eV to 4.74 eV, ε₁ is negative for one polarisation and positive for another, and that is the widest of several such stretches. But to count as hyperbolic it has to be larger in size than ε₂ in both, and no such range is 0.05 eV wide. Within that stretch it comes nearest at 4.60 eV, where ε is −0.35 + 9.3i across c and 3.3 + 10i along c."]}, "run_times": {"this_property": ["r²SCAN single point with independent-particle optics (9 atoms, 432 k-points, 142 bands, k·p interpolation between the k-points): 1.9 min on 4 vCPUs (AMD EPYC)."]}}